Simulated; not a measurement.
{"material": "amorphous Si₉₃La₇ oxynitride with 80% N", "family": "silicate glasses and oxynitrides", "design": {"base": "Si", "second": "La", "second_percent": 7, "third": null, "third_percent": 0, "fourth": null, "fourth_percent": 0, "nitrogen": 80}, "nominal_atomic_percent": {"La": 2.91, "N": 46.72, "O": 11.68, "Si": 38.69}, "method": "One cell of this glass, which learned potentials quenched from the melt and DFT then relaxed. One cell's values scatter about the glass's. Springs kept the hot anions from pairing. So fast a quench leaves more disorder than a real glass has, and the composition may really crystallise or unmix. VASP then calculated the cells in r²SCAN+rVV10 at one k-point, without spin. A cell counts as relaxed if no force is over 0.15 eV/Å. A learned potential proposes how the ions follow a strain or a field, and directions in which it slides are pinned. That can leave one cell's modulus a fifth too high. The moduli are Voigt's averages, an upper bound. Neighbours are counted within 1.32 times the cation's usual distance to its three nearest anions, and their means are over the cations. The mean bond length averages each kind of bond's median. The formation energy is from the elements' crystals and molecules, whose runs had their own cutoff and k-meshes, with no correction. The electrons' responses are plain r²SCAN's. The spectrum is of independent electrons on a finer mesh, with the empty bands raised by HSE06's shift. Tauc's line is fitted where α is 30,000 to 200,000 per cm, and no gap is given where it ends well below the cells' lowest transitions. The index is at 633 nm, from ε∞ in a finite field, with that spectrum's dispersion.", "check_against_measurements": {"summary": "Against measurements on dense films and bulk glasses of oxides and oxynitrides, this method's mean error, and its root-mean-square error in a change, were: density 1% low and 5% (45 cases); Young's modulus 18% low and 21% (29 cases); index 1% high and 3% (34 cases); dielectric constant κ 3% low and 37% (76 cases); Tauc gap 13% low and 23% (31 cases, and 1 with no value). Over amorphous materials of all sorts, they were 1% high and 2% for 50 bond lengths, and 1% high and 13% for 53 coordination numbers. No formation energy or thermal conductivity was compared.", "properties": {"density": {"bar": "met", "least_change_taken_as_resolved": "12%"}, "Young's modulus": {"bar": "missed, with an error in a change of 21% (23% among films), against a bar of 11% and 64% for predicting no change", "least_change_taken_as_resolved": "26%"}, "refractive index": {"bar": "missed, with an error in a change of 4.1% among films, against a bar of 3.5% and 19% for predicting no change", "least_change_taken_as_resolved": "7%"}, "dielectric constant κ": {"bar": "missed, with an error in a change of 37% (45% among films), against a bar of 15% and 90% for predicting no change", "least_change_taken_as_resolved": "45%"}, "Tauc gap": {"bar": "missed, with an error in a change of 23%, against a bar of 9% and 39% for predicting no change", "least_change_taken_as_resolved": "26%"}, "mean bond length": {"bar": "missed, with an error in a change of 2.7% among films, against a bar of 2% and 22% for predicting no change", "least_change_taken_as_resolved": "4%"}, "mean coordination number": {"bar": "missed, with an error in a change of 13% (15% among films), against a bar of 10% and 69% for predicting no change", "least_change_taken_as_resolved": "17%"}}}, "atoms_in_the_cell": {"La": 3, "N": 47, "O": 12, "Si": 39}, "density_g_per_cm3": 3.314, "youngs_modulus_gpa": 210.199, "mean_coordination": 4.19, "mean_bond_length_angstrom": 1.824, "formation_energy_ev_per_atom": -1.477, "static_dielectric_constant": 10.077, "refractive_index": 1.984, "tauc_gap_ev": 4.833, "bulk_modulus_gpa": 143.389, "shear_modulus_gpa": 83.699, "electronic_dielectric_constant": 3.839, "hse06_gap_between_levels_at_gamma_ev": 4.654, "failures": [], "structure_from_the_learned_potential": {"cubic_cell_side_angstrom": 10.583, "positions_angstrom": {"La": [[10.201, 9.455, 7.642], [3.245, 7.271, 0.656], [5.375, 2.477, 5.656]], "N": [[4.999, 6.992, 7.387], [0.168, 1.653, 8.338], [2.19, 3.396, 9.322], [1.188, 10.512, 6.117], [1.257, 1.54, 0.434], [9.353, 2.15, 2.151], [10.372, 7.115, 6.227], [0.301, 4.809, 8.006], [1.412, 5.325, 5.597], [0.694, 5.428, 10.391], [0.367, 10.029, 2.337], [9.665, 3.266, 10.345], [3.996, 8.712, 8.914], [5.733, 1.384, 7.925], [3.896, 4.444, 6.745], [8.804, 0.671, 3.878], [4.886, 0.092, 10.491], [8.497, 9.152, 5.611], [6.37, 0.367, 5.012], [2.318, 7.995, 6.694], [5.112, 4.202, 2.271], [4.005, 6.231, 3.906], [9.536, 7.554, 3.488], [5.836, 8.441, 4.54], [3.084, 3.62, 4.141], [7.406, 5.734, 3.487], [5.365, 7.442, 1.874], [8.479, 5.52, 9.348], [8.365, 3.263, 7.809], [7.734, 6.901, 5.86], [8.371, 0.715, 6.899], [1.192, 1.609, 3.825], [4.613, 2.804, 10.359], [6.456, 7.522, 9.872], [7.269, 9.549, 1.072], [2.111, 2.534, 6.461], [3.074, 1.065, 9.002], [1.468, 8.29, 4.362], [1.069, 7.365, 1.734], [6.396, 1.594, 1.819], [9.078, 8.382, 9.624], [6.537, 9.179, 7.449], [2.817, 6.298, 8.994], [3.341, 2.199, 1.767], [9.938, 0.122, 10.463], [9.92, 5.096, 2.073], [7.193, 3.127, 3.936]], "O": [[4.063, 1.225, 4.106], [2.143, 9.584, 0.075], [6.326, 4.792, 5.951], [7.632, 4.088, 1.385], [4.991, 10.017, 2.584], [6.012, 4.768, 8.469], [9.163, 4.786, 5.607], [7.639, 0.188, 9.358], [3.754, 9.713, 5.162], [8.031, 6.942, 1.124], [10.169, 2.249, 5.843], [2.41, 5.094, 1.872]], "Si": [[2.631, 4.081, 5.761], [9.131, 7.665, 5.174], [8.02, 0.152, 5.254], [7.808, 1.844, 3.007], [3.651, 4.837, 3.066], [10.313, 0.982, 3.056], [10.427, 1.758, 10.049], [8.783, 6.322, 2.568], [8.133, 7.065, 9.9], [2.256, 9.341, 5.532], [6.871, 8.391, 5.903], [5.882, 0.027, 1.341], [6.619, 7.962, 0.98], [1.424, 7.048, 5.564], [3.453, 10.108, 9.731], [2.838, 2.058, 3.398], [6.974, 0.264, 7.87], [10.473, 5.352, 6.438], [0.483, 8.359, 2.947], [3.362, 7.418, 7.89], [4.857, 1.5, 9.321], [9.374, 2.087, 7.254], [6.746, 4.281, 2.783], [0.858, 10.474, 0.753], [1.757, 5.035, 9.066], [7.534, 4.382, 8.534], [8.477, 9.812, 10.372], [0.852, 5.716, 1.481], [1.034, 1.519, 5.551], [1.894, 2.17, 8.143], [9.22, 3.631, 1.377], [5.636, 8.171, 8.49], [2.798, 2.373, 0.086], [5.002, 2.676, 1.444], [5.197, 5.327, 7.121], [5.066, 10.148, 4.25], [10.008, 4.719, 9.484], [5.23, 7.24, 3.532], [7.665, 5.351, 5.206]]}}, "structure_relaxed_by_dft": {"cubic_cell_side_angstrom": 10.579, "positions_angstrom": {"La": [[10.176, 9.449, 7.659], [3.259, 7.216, 0.63], [5.367, 2.48, 5.671]], "N": [[5.013, 6.987, 7.376], [0.168, 1.648, 8.331], [2.192, 3.377, 9.317], [1.176, 10.503, 6.119], [1.277, 1.524, 0.42], [9.346, 2.172, 2.172], [10.369, 7.11, 6.223], [0.306, 4.816, 7.996], [1.407, 5.319, 5.585], [0.703, 5.415, 10.383], [0.38, 10.029, 2.348], [9.665, 3.256, 10.343], [4.002, 8.681, 8.924], [5.746, 1.397, 7.925], [3.885, 4.432, 6.762], [8.796, 0.678, 3.876], [4.881, 0.09, 10.486], [8.485, 9.145, 5.611], [6.365, 0.384, 5.005], [2.322, 7.991, 6.689], [5.105, 4.221, 2.261], [3.994, 6.243, 3.901], [9.537, 7.558, 3.489], [5.831, 8.458, 4.534], [3.1, 3.621, 4.15], [7.394, 5.752, 3.478], [5.345, 7.449, 1.864], [8.479, 5.51, 9.354], [8.377, 3.278, 7.795], [7.724, 6.885, 5.866], [8.36, 0.723, 6.887], [1.201, 1.609, 3.827], [4.599, 2.792, 10.349], [6.465, 7.512, 9.872], [7.265, 9.552, 1.08], [2.12, 2.525, 6.456], [3.082, 1.021, 8.952], [1.473, 8.288, 4.362], [1.082, 7.366, 1.726], [6.387, 1.6, 1.823], [9.085, 8.377, 9.626], [6.541, 9.177, 7.455], [2.82, 6.281, 8.971], [3.336, 2.22, 1.774], [9.939, 0.12, 10.475], [9.901, 5.104, 2.064], [7.18, 3.149, 3.938]], "O": [[4.073, 1.221, 4.103], [2.141, 9.566, 0.073], [6.302, 4.79, 5.934], [7.616, 4.08, 1.38], [4.968, 10.021, 2.578], [6.006, 4.755, 8.459], [9.159, 4.785, 5.585], [7.654, 0.19, 9.353], [3.75, 9.718, 5.167], [8.032, 6.951, 1.133], [10.168, 2.252, 5.838], [2.393, 5.074, 1.886]], "Si": [[2.626, 4.081, 5.763], [9.122, 7.659, 5.178], [8.016, 0.15, 5.248], [7.791, 1.852, 3.016], [3.645, 4.841, 3.066], [10.305, 0.992, 3.056], [10.43, 1.751, 10.045], [8.777, 6.331, 2.574], [8.142, 7.057, 9.897], [2.253, 9.339, 5.532], [6.859, 8.378, 5.905], [5.878, 0.032, 1.345], [6.613, 7.966, 0.984], [1.423, 7.043, 5.556], [3.456, 10.084, 9.726], [2.845, 2.063, 3.405], [6.976, 0.266, 7.867], [10.463, 5.349, 6.425], [0.491, 8.353, 2.946], [3.369, 7.404, 7.878], [4.843, 1.489, 9.308], [9.373, 2.084, 7.246], [6.738, 4.303, 2.777], [0.863, 10.462, 0.763], [1.762, 5.018, 9.048], [7.53, 4.368, 8.549], [8.478, 9.808, 10.378], [0.843, 5.719, 1.476], [1.036, 1.513, 5.549], [1.906, 2.144, 8.138], [9.211, 3.636, 1.373], [5.645, 8.16, 8.493], [2.794, 2.393, 0.108], [5.001, 2.689, 1.44], [5.191, 5.321, 7.112], [5.054, 10.169, 4.246], [10.008, 4.706, 9.471], [5.216, 7.261, 3.53], [7.651, 5.338, 5.19]]}}, "run_times": ["melt and quench on the learned potential PET-MAD-S 1.6 (with VASP's single points, to correct its pressure), 6 runs (96 to 103 atoms): 6,103 to 8,327 s each on 4 vCPUs (AMD EPYC).", "r²SCAN+rVV10 relaxation in VASP, 6 runs (96 to 103 atoms): 192 to 557 s each on 16 vCPUs (AMD EPYC, Intel Xeon).", "r²SCAN response to a field in VASP, 4 runs (96 to 101 atoms): 1,399 to 1,767 s each on 16 vCPUs (AMD EPYC).", "r²SCAN+rVV10 force constants in VASP, 4 runs (96 to 101 atoms): 518 to 1,109 s each on 16 vCPUs (AMD EPYC, Intel Xeon).", "r²SCAN+rVV10 elastic constants in VASP, 6 runs (96 to 103 atoms): 605 to 988 s each on 16 vCPUs (AMD EPYC, Intel Xeon).", "HSE06 levels in VASP, 4 runs (96 to 101 atoms): 96 to 189 s each on 16 vCPUs (AMD EPYC, Intel Xeon).", "r²SCAN optical spectrum in VASP, 4 runs (96 to 101 atoms): 605 to 997 s each on 16 vCPUs (AMD EPYC, Intel Xeon)."]}